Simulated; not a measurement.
{"material": "amorphous Ti₀.₈Mg₀.₂O₁.₅₄N₀.₁₇ on 4H-SiC", "family": "amorphous insulators on GaN and silicon carbide", "design": {"channel": "4H-SiC", "host": "Ti", "guest": "Mg", "share": 0.2, "nitrogen": 0.1}, "what": "one cell of amorphous Ti₀.₈Mg₀.₂O₁.₅₄N₀.₁₇", "formula": "Mg8Ti32N6O63", "method": "Quenched from the melt with the learned potential PET-MAD, which also gave the vibrations, and relaxed with its cell in r²SCAN (our DFT code). The gap with vibrations is from one snapshot, so its difference from the gap at rest is noisy. A gap is at Γ. It passes over one filled level for every 20 anions, and up to as many empty ones that are spread over fewer than ten atoms. The optical permittivity is from r²SCAN in VASP.", "check_against_measurements": {"summary": "Barriers for holes were compared with 18 photoemission values from three groups, mostly of simple oxides on GaN. A change of insulator within one group's values was 0.63 eV off, against 1.03 eV for predicting no change, but among the metal oxides alone it was hardly better than predicting no change. Barriers for electrons failed the same check (1.6 eV off, no better than no change), and oxynitrides, the interface's own dipole and the other properties are unchecked.", "properties": {"barrier for holes": {"bar": "missed, with an error in a change of 0.63 eV, where 0.5 was allowed and predicting no change gives 1.03", "least_change_taken_as_resolved": "0.65 eV"}}, "failed": {"barrier for electrons": "an error in a change of 1.63 eV, against a bar of 0.50 and 1.60 for predicting no change"}}, "known_limit": "Against 12 measured cases on GaN and SiC, ten of this method's conduction edges were within about 0.8 eV, as often high as low. MgO's was about 3 eV too low, and that of an oxide of Al and Ti 1.5 eV too high. So a change in the barrier for electrons between insulators was no better than predicting none.", "caveats": ["By our own rule, a cell is partly crystallised if its cations' strongest Bragg peak is over half a perfect crystal's. Glassy ones have 0.15 to 0.4 of it, and some lie between.", "The hybrid's gaps of these glasses can miss those of real films by about 2 eV either way. Silica's is 9.9 eV against a measured 8.9 (Afanas'ev and Stesmans, 2000), and MgO's barriers on GaN are 2.3 eV for holes and 0.1 for electrons, against a measured 1.2 and 2.8 (Supardan and colleagues, 2019)."], "quench_ps": 14.7, "partly_crystallised": false, "gap_ev": {"r2scan": 2.984, "hse06": 4.031, "dielectric_dependent_pbe0": 4.356, "dielectric_dependent_pbe0_with_vibrations": 4.231}, "cations": {"Mg": {"anions_around": 5.0, "median_bond_angstrom": 2.053}, "Ti": {"anions_around": 5.406, "median_bond_angstrom": 1.943}}, "largest_force_left_ev_angstrom": 0.037, "structure_from_learned_potential": {"lattice_angstrom": [[11.051, 0.0, 0.0], [0.0, 11.051, 0.0], [0.0, 0.0, 11.051]], "sites_fractional": [["Ti", 0.3133, 0.5608, 0.9901], ["Mg", 0.1106, 0.2377, 0.5269], ["Ti", 0.5181, 0.0593, 0.3425], ["O", 0.3405, 0.5676, 0.4249], ["Ti", 0.9096, 0.1874, 0.9803], ["O", 0.9437, 0.9695, 0.1846], ["Ti", 0.0812, 0.0346, 0.1322], ["O", 0.2984, 0.7086, 0.921], ["O", 0.8151, 0.0168, 0.4141], ["N", 0.7259, 0.2551, 0.666], ["O", 0.3123, 0.1942, 0.8967], ["Ti", 0.5581, 0.9595, 0.5984], ["O", 0.7103, 0.9125, 0.0105], ["O", 0.6392, 0.6309, 0.067], ["O", 0.1923, 0.1784, 0.1186], ["O", 0.9864, 0.3254, 0.9227], ["Ti", 0.1046, 0.2896, 0.232], ["O", 0.3175, 0.9442, 0.8152], ["Mg", 0.3993, 0.7623, 0.458], ["Ti", 0.9028, 0.2852, 0.689], ["Mg", 0.8848, 0.8776, 0.0385], ["Ti", 0.5817, 0.9714, 0.0883], ["N", 0.6003, 0.0257, 0.7586], ["O", 0.1852, 0.5893, 0.1009], ["O", 0.6201, 0.6827, 0.2937], ["O", 0.5692, 0.6521, 0.522], ["O", 0.3587, 0.7378, 0.278], ["Ti", 0.3563, 0.1413, 0.0718], ["Ti", 0.6399, 0.3971, 0.633], ["O", 0.2211, 0.4139, 0.2671], ["O", 0.1301, 0.0909, 0.7533], ["Ti", 0.9, 0.4838, 0.9143], ["O", 0.1522, 0.061, 0.5341], ["O", 0.6999, 0.8784, 0.5932], ["Ti", 0.6747, 0.173, 0.8115], ["O", 0.4886, 0.9208, 0.4179], ["Ti", 0.9712, 0.7278, 0.8257], ["O", 0.778, 0.5162, 0.2958], ["Ti", 0.9914, 0.6644, 0.4656], ["O", 0.8311, 0.6465, 0.8719], ["Ti", 0.2324, 0.9772, 0.6692], ["Ti", 0.6382, 0.5719, 0.9036], ["O", 0.4815, 0.5044, 0.9296], ["O", 0.5936, 0.7259, 0.8298], ["O", 0.247, 0.8577, 0.5258], ["N", 0.0471, 0.7653, 0.9827], ["Ti", 0.8498, 0.8979, 0.51], ["Ti", 0.5213, 0.6734, 0.6844], ["O", 0.7479, 0.1776, 0.9741], ["O", 0.1077, 0.8625, 0.7695], ["O", 0.7746, 0.2512, 0.3409], ["O", 0.4918, 0.3699, 0.5597], ["Ti", 0.2043, 0.844, 0.9153], ["O", 0.874, 0.4434, 0.7252], ["O", 0.2767, 0.3099, 0.5545], ["O", 0.4153, 0.0419, 0.2003], ["O", 0.1065, 0.1964, 0.3528], ["O", 0.9643, 0.1886, 0.1415], ["O", 0.0069, 0.846, 0.4454], ["N", 0.5251, 0.254, 0.8099], ["O", 0.4017, 0.1818, 0.3821], ["O", 0.9651, 0.5066, 0.4924], ["Ti", 0.329, 0.4794, 0.5611], ["O", 0.6269, 0.5275, 0.7318], ["O", 0.8734, 0.7359, 0.1723], ["Ti", 0.859, 0.3814, 0.3841], ["Ti", 0.4999, 0.6871, 0.1835], ["Ti", 0.4141, 0.2169, 0.5349], ["O", 0.6474, 0.0465, 0.2289], ["O", 0.0454, 0.5617, 0.8305], ["O", 0.8762, 0.8738, 0.8337], ["O", 0.8267, 0.7138, 0.4553], ["O", 0.8893, 0.1488, 0.797], ["O", 0.4612, 0.8244, 0.6353], ["Mg", 0.3229, 0.8884, 0.188], ["Ti", 0.6965, 0.6123, 0.4264], ["Ti", 0.1432, 0.9386, 0.4274], ["Ti", 0.4273, 0.3376, 0.9186], ["O", 0.7403, 0.4428, 0.9375], ["O", 0.9765, 0.3878, 0.2778], ["O", 0.3785, 0.0767, 0.6377], ["O", 0.7226, 0.4573, 0.5017], ["N", 0.9273, 0.5373, 0.0772], ["O", 0.1793, 0.5314, 0.5977], ["O", 0.3996, 0.5577, 0.143], ["O", 0.1754, 0.956, 0.2668], ["O", 0.9997, 0.0366, 0.9669], ["Ti", 0.4342, 0.0825, 0.8233], ["Mg", 0.8271, 0.0983, 0.2516], ["Mg", 0.1569, 0.2808, 0.8426], ["Ti", 0.2519, 0.5702, 0.271], ["O", 0.9214, 0.2615, 0.525], ["O", 0.582, 0.113, 0.5026], ["O", 0.4867, 0.8309, 0.1067], ["O", 0.0954, 0.6467, 0.3103], ["N", 0.483, 0.0517, 0.9781], ["O", 0.2688, 0.4216, 0.9098], ["Ti", 0.7842, 0.6019, 0.1528], ["Mg", 0.6945, 0.8735, 0.8333], ["O", 0.4376, 0.282, 0.0743], ["O", 0.9245, 0.9845, 0.6286], ["Mg", 0.7581, 0.1654, 0.4994], ["Ti", 0.0335, 0.5106, 0.6694], ["Ti", 0.0304, 0.6612, 0.1241], ["Ti", 0.9852, 0.0047, 0.779], ["O", 0.9912, 0.6832, 0.6387], ["O", 0.0736, 0.3333, 0.6883], ["O", 0.2225, 0.9464, 0.045], ["O", 0.3932, 0.5753, 0.6833]]}, "structure_after_r2scan": {"lattice_angstrom": [[11.058, 0.069, -0.081], [0.069, 11.036, -0.122], [-0.081, -0.122, 11.049]], "sites_fractional": [["Ti", 0.3118, 0.5643, 0.9955], ["Mg", 0.1146, 0.2353, 0.5358], ["Ti", 0.5121, 0.0617, 0.3426], ["O", 0.3441, 0.5692, 0.4318], ["Ti", 0.9091, 0.1925, 0.9745], ["O", 0.9375, 0.9673, 0.1651], ["Ti", 0.0763, 0.0344, 0.1196], ["O", 0.3012, 0.707, 0.9165], ["O", 0.8175, 0.0178, 0.4039], ["N", 0.7178, 0.2636, 0.6645], ["O", 0.3069, 0.1914, 0.8986], ["Ti", 0.5601, 0.9563, 0.5913], ["O", 0.7039, 0.9087, 0.0118], ["O", 0.6357, 0.6346, 0.0957], ["O", 0.1867, 0.1763, 0.1226], ["O", 0.982, 0.3279, 0.9135], ["Ti", 0.1019, 0.2982, 0.2299], ["O", 0.3174, 0.9409, 0.8048], ["Mg", 0.3983, 0.763, 0.4554], ["Ti", 0.8957, 0.289, 0.6873], ["Mg", 0.8748, 0.8632, 0.0313], ["Ti", 0.5738, 0.9616, 0.0917], ["N", 0.5994, 0.0217, 0.7567], ["O", 0.197, 0.6174, 0.1097], ["O", 0.574, 0.6728, 0.3507], ["O", 0.6346, 0.6149, 0.5797], ["O", 0.3445, 0.7419, 0.2829], ["Ti", 0.3474, 0.1329, 0.0721], ["Ti", 0.6534, 0.4174, 0.6303], ["O", 0.2174, 0.4207, 0.2576], ["O", 0.1282, 0.0977, 0.7389], ["Ti", 0.9134, 0.4964, 0.9095], ["O", 0.1504, 0.0582, 0.5191], ["O", 0.7027, 0.8821, 0.5792], ["Ti", 0.6721, 0.1727, 0.8062], ["O", 0.4807, 0.9254, 0.4194], ["Ti", 0.9736, 0.7342, 0.8155], ["O", 0.7742, 0.5191, 0.2856], ["Ti", 0.9912, 0.6654, 0.4575], ["O", 0.8396, 0.6589, 0.8732], ["Ti", 0.2329, 0.9811, 0.662], ["Ti", 0.6246, 0.5729, 0.9263], ["O", 0.4751, 0.4999, 0.9502], ["O", 0.591, 0.7236, 0.8462], ["O", 0.2505, 0.856, 0.528], ["N", 0.0517, 0.774, 0.9766], ["Ti", 0.8505, 0.8993, 0.498], ["Ti", 0.5296, 0.6665, 0.6974], ["O", 0.7464, 0.1835, 0.9658], ["O", 0.1053, 0.8674, 0.765], ["O", 0.7804, 0.2463, 0.3296], ["O", 0.5009, 0.3746, 0.5663], ["Ti", 0.2063, 0.8445, 0.9092], ["O", 0.8656, 0.4506, 0.7193], ["O", 0.2842, 0.3083, 0.569], ["O", 0.4059, 0.0411, 0.2044], ["O", 0.103, 0.2241, 0.3607], ["O", 0.9615, 0.1863, 0.1364], ["O", 0.0082, 0.8442, 0.4412], ["N", 0.5188, 0.244, 0.823], ["O", 0.4057, 0.1909, 0.3883], ["O", 0.9667, 0.5048, 0.4862], ["Ti", 0.3332, 0.4782, 0.566], ["O", 0.622, 0.5033, 0.7728], ["O", 0.8701, 0.7248, 0.1582], ["Ti", 0.8647, 0.3743, 0.3757], ["Ti", 0.4973, 0.6807, 0.202], ["Ti", 0.4257, 0.2204, 0.5432], ["O", 0.6399, 0.0444, 0.2298], ["O", 0.0464, 0.567, 0.8214], ["O", 0.8749, 0.8822, 0.8311], ["O", 0.8281, 0.7155, 0.4376], ["O", 0.8841, 0.1508, 0.7891], ["O", 0.4788, 0.8053, 0.6209], ["Mg", 0.3171, 0.886, 0.1855], ["Ti", 0.7036, 0.6036, 0.4276], ["Ti", 0.1463, 0.9298, 0.4203], ["Ti", 0.4182, 0.3311, 0.9292], ["O", 0.7552, 0.4748, 0.982], ["O", 0.9669, 0.3953, 0.256], ["O", 0.3808, 0.0749, 0.6354], ["O", 0.7304, 0.4401, 0.482], ["N", 0.9624, 0.5374, 0.0656], ["O", 0.1814, 0.5296, 0.6007], ["O", 0.4, 0.5555, 0.1565], ["O", 0.1658, 0.9539, 0.259], ["O", 0.0101, 0.0506, 0.9536], ["Ti", 0.4345, 0.0779, 0.8242], ["Mg", 0.8214, 0.0922, 0.2395], ["Mg", 0.1539, 0.2805, 0.8385], ["Ti", 0.2532, 0.5762, 0.2771], ["O", 0.9166, 0.26, 0.5248], ["O", 0.5861, 0.1106, 0.5031], ["O", 0.4834, 0.8241, 0.1217], ["O", 0.0945, 0.6491, 0.3158], ["N", 0.4731, 0.0379, 0.9802], ["O", 0.2614, 0.4229, 0.9194], ["Ti", 0.7982, 0.5768, 0.134], ["Mg", 0.6929, 0.8733, 0.8361], ["O", 0.4329, 0.2723, 0.0802], ["O", 0.924, 0.9848, 0.6204], ["Mg", 0.7568, 0.1693, 0.4909], ["Ti", 0.032, 0.5105, 0.6579], ["Ti", 0.0355, 0.6753, 0.1205], ["Ti", 0.9836, 0.0076, 0.7713], ["O", 0.9885, 0.6856, 0.6317], ["O", 0.0688, 0.3377, 0.6859], ["O", 0.2276, 0.952, 0.0378], ["O", 0.3998, 0.5714, 0.6885]]}, "run_times": ["r²SCAN and HSE06 on the channel's crystal in our DFT code (8 atoms): 8 s on 16 vCPUs (Intel Xeon).", "melt, quench and vibrations of the glass with PET-MAD, 6 runs (109 atoms): 1,900 to 3,151 s each on 4 vCPUs (AMD EPYC).", "r²SCAN relaxation of the glass in our DFT code, 6 runs (109 atoms): 133 to 521 s each on 16 vCPUs (AMD EPYC, Intel Xeon).", "levels of the glass in our DFT code, once with HSE06 and twice with dielectric-dependent PBE0, 6 runs (109 atoms): 459 to 839 s each on 16 vCPUs (AMD EPYC, Intel Xeon).", "melt and quench of the insulator on the channel with PET-MAD, 10 runs (288 atoms): 642 to 1,975 s each on 16 vCPUs (AMD EPYC, Intel Xeon).", "r²SCAN relaxation of the stack in our DFT code, 10 runs (384 atoms): 192 to 685 s each on 16 vCPUs (AMD EPYC, Intel Xeon)."]}